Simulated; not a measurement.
{"formula": "Te2SeO7", "space_group": "Pmn2_1", "property": "Raman spectrum", "method": {"name": "harmonic modes at Γ, from force constants by displacements in r²SCAN+rVV10, and Born charges and Raman tensors by perturbation theory in r²SCAN, with Placzek's formula for a powder's areas at 532 nm and 300 K, off resonance", "program": "The DFT code, with our own scripts for the modes, their symmetries and their areas", "known_error": "In our tests on 40 insulators, half of 110 measured Raman lines were met within 1.4%, and nine in ten within 7%; the line of largest area was the one that is measured strongest in 8 of 10 crystals (whose spectra we took from memory), and no efficiency was set against a measured one."}, "notes": ["Strongest means of largest area. Widths aren't calculated, and a narrow line may stand taller.", "Only a few kinds of bond are examined in naming a mode's motion, so it may also stretch others.", "Stability away from Γ wasn't calculated.", "The values leave out spin–orbit coupling.", "The remaining notes are on the crystal's structure and ground state.", "The gap in r²SCAN+rVV10 is typically 20 to 30% too narrow, by our tests."], "caution": "Some of these results are doubtful; see the notes after them.", "structure": {"cell": {"a": 8.577, "b": 7.371, "c": 4.768}, "sites": [["Te", "4b", 0.2062, 0.1709, 0], ["Se", "2a", 0, 0.4595, 0.4315], ["O", "2a", 0, 0.103, 0.1293], ["O", "2a", 0, 0.3027, 0.6792], ["O", "2a", 0, 0.6649, 0.5561], ["O", "4b", 0.1588, 0.431, 0.2363], ["O", "4b", 0.2147, 0.9165, 0.8469]], "relaxed_in": "r²SCAN+rVV10", "starting_structure": "a calculated one from the Open Quantum Materials Database"}, "values": {"lines_allowed_by_symmetry": 57, "strongest_line_cm-1": 83, "strongest_line_percent_of_area": 10, "strongest_line_efficiency_1e-9_per_cm_per_sr": 250, "total_efficiency_1e-9_per_cm_per_sr": 2500, "lines": [{"frequency_cm-1": 50, "symmetry": "A2", "area_percent_of_strongest": null, "kinetic_energy_and_motion": "Te 72%, O 26%"}, {"frequency_cm-1": 60, "symmetry": "B1", "area_percent_of_strongest": 3, "kinetic_energy_and_motion": "Te 81%"}, {"frequency_cm-1": 83, "symmetry": "A1", "area_percent_of_strongest": 100, "kinetic_energy_and_motion": "O 60%, Se 31%; shifts SeO₄ groups"}, {"frequency_cm-1": 94, "symmetry": "B2", "area_percent_of_strongest": 4, "kinetic_energy_and_motion": "O 54%, Se 34%; shifts SeO₄ groups"}, {"frequency_cm-1": 95, "symmetry": "A2", "area_percent_of_strongest": 99, "kinetic_energy_and_motion": "Te 66%, Se 17%, O 17%"}, {"frequency_cm-1": 112, "symmetry": "A1", "area_percent_of_strongest": 19, "kinetic_energy_and_motion": "O 58%, Se 24%, Te 18%"}, {"frequency_cm-1": 114, "symmetry": "B1", "area_percent_of_strongest": 19, "kinetic_energy_and_motion": "Te 37%, O 35%, Se 28%; shifts SeO₄ groups"}, {"frequency_cm-1": 117, "symmetry": "B2", "area_percent_of_strongest": 8, "kinetic_energy_and_motion": "O 58%, Se 22%, Te 21%"}, {"frequency_cm-1": 128, "symmetry": "A2", "area_percent_of_strongest": 3, "kinetic_energy_and_motion": "Te 46%, O 30%, Se 23%"}, {"frequency_cm-1": 134, "symmetry": "A2", "area_percent_of_strongest": 26, "kinetic_energy_and_motion": "O 83%; turns SeO₄ groups"}, {"frequency_cm-1": 145, "symmetry": "A1", "area_percent_of_strongest": 54, "kinetic_energy_and_motion": "O 56%, Te 33%"}, {"frequency_cm-1": 156, "symmetry": "A1", "area_percent_of_strongest": 6, "kinetic_energy_and_motion": "O 72%, Te 22%"}, {"frequency_cm-1": 164, "symmetry": "B2", "area_percent_of_strongest": 4, "kinetic_energy_and_motion": "O 52%, Se 25%, Te 24%"}, {"frequency_cm-1": 166, "symmetry": "B1", "area_percent_of_strongest": 10, "kinetic_energy_and_motion": "O 87%; turns SeO₄ groups"}, {"frequency_cm-1": 182, "symmetry": "A1", "area_percent_of_strongest": 6, "kinetic_energy_and_motion": "Te 46%, O 42%"}, {"frequency_cm-1": 189, "symmetry": "B2", "area_percent_of_strongest": 9, "kinetic_energy_and_motion": "Te 60%, O 37%"}, {"frequency_cm-1": 196, "symmetry": "A2", "area_percent_of_strongest": 68, "kinetic_energy_and_motion": "O 85%; turns SeO₄ groups"}, {"frequency_cm-1": 200, "symmetry": "B1", "area_percent_of_strongest": 1, "kinetic_energy_and_motion": "Te 71%, O 28%"}, {"frequency_cm-1": 205, "symmetry": "B2", "area_percent_of_strongest": 1, "kinetic_energy_and_motion": "Te 63%, O 32%"}, {"frequency_cm-1": 208, "symmetry": "A2", "area_percent_of_strongest": 10, "kinetic_energy_and_motion": "Te 49%, O 44%"}, {"frequency_cm-1": 213, "symmetry": "B1", "area_percent_of_strongest": "<1", "kinetic_energy_and_motion": "O 87%; turns SeO₄ groups"}, {"frequency_cm-1": 227, "symmetry": "A2", "area_percent_of_strongest": "<1", "kinetic_energy_and_motion": "O 76%, Te 20%"}, {"frequency_cm-1": 241, "symmetry": "A1", "area_percent_of_strongest": 28, "kinetic_energy_and_motion": "Te 71%, O 24%"}, {"frequency_cm-1": 257, "symmetry": "B2", "area_percent_of_strongest": 5, "kinetic_energy_and_motion": "O 72%, Te 27%"}, {"frequency_cm-1": 268, "symmetry": "B1", "area_percent_of_strongest": 3, "kinetic_energy_and_motion": "O 86%"}, {"frequency_cm-1": 294, "symmetry": "B2", "area_percent_of_strongest": 8, "kinetic_energy_and_motion": "O 93%"}, {"frequency_cm-1": 295, "symmetry": "A1", "area_percent_of_strongest": 12, "kinetic_energy_and_motion": "O 87%"}, {"frequency_cm-1": 315, "symmetry": "A1", "area_percent_of_strongest": 8, "kinetic_energy_and_motion": "O 97%; bends SeO₄ groups"}, {"frequency_cm-1": 325, "symmetry": "B2", "area_percent_of_strongest": 1, "kinetic_energy_and_motion": "O 96%; bends SeO₄ groups"}, {"frequency_cm-1": 349, "symmetry": "B1", "area_percent_of_strongest": 5, "kinetic_energy_and_motion": "O 96%; bends SeO₄ groups"}, {"frequency_cm-1": 359, "symmetry": "A1", "area_percent_of_strongest": 13, "kinetic_energy_and_motion": "O 67%, Se 30%; bends SeO₄ groups"}, {"frequency_cm-1": 366, "symmetry": "B2", "area_percent_of_strongest": 2, "kinetic_energy_and_motion": "O 72%, Se 26%; bends SeO₄ groups"}, {"frequency_cm-1": 371, "symmetry": "A2", "area_percent_of_strongest": 23, "kinetic_energy_and_motion": "O 100%; bends SeO₄ groups"}, {"frequency_cm-1": 402, "symmetry": "A2", "area_percent_of_strongest": 18, "kinetic_energy_and_motion": "O 86%"}, {"frequency_cm-1": 409, "symmetry": "A1", "area_percent_of_strongest": 46, "kinetic_energy_and_motion": "O 87%"}, {"frequency_cm-1": 409, "symmetry": "B2", "area_percent_of_strongest": 12, "kinetic_energy_and_motion": "O 85%"}, {"frequency_cm-1": 421, "symmetry": "B1", "area_percent_of_strongest": 21, "kinetic_energy_and_motion": "O 79%, Se 19%; bends SeO₄ groups"}, {"frequency_cm-1": 435, "symmetry": "A1", "area_percent_of_strongest": 47, "kinetic_energy_and_motion": "O 89%; bends SeO₄ groups"}, {"frequency_cm-1": 437, "symmetry": "A2", "area_percent_of_strongest": 15, "kinetic_energy_and_motion": "O 86%; bends SeO₄ groups"}, {"frequency_cm-1": 461, "symmetry": "B2", "area_percent_of_strongest": 2, "kinetic_energy_and_motion": "O 83%"}, {"frequency_cm-1": 466, "symmetry": "B1", "area_percent_of_strongest": 3, "kinetic_energy_and_motion": "O 93%"}, {"frequency_cm-1": 474, "symmetry": "A1", "area_percent_of_strongest": 73, "kinetic_energy_and_motion": "O 82%, Te 15%"}, {"frequency_cm-1": 497, "symmetry": "B2", "area_percent_of_strongest": "<1", "kinetic_energy_and_motion": "O 90%"}, {"frequency_cm-1": 613, "symmetry": "B1", "area_percent_of_strongest": 6, "kinetic_energy_and_motion": "O 95%; stretches Te–O"}, {"frequency_cm-1": 624, "symmetry": "A1", "area_percent_of_strongest": 14, "kinetic_energy_and_motion": "O 94%; stretches Te–O"}, {"frequency_cm-1": 625, "symmetry": "A2", "area_percent_of_strongest": 1, "kinetic_energy_and_motion": "O 95%; stretches Te–O"}, {"frequency_cm-1": 732, "symmetry": "B2", "area_percent_of_strongest": "<1", "kinetic_energy_and_motion": "O 94%; stretches Te–O"}, {"frequency_cm-1": 733, "symmetry": "A2", "area_percent_of_strongest": 5, "kinetic_energy_and_motion": "O 93%; stretches Te–O"}, {"frequency_cm-1": 753, "symmetry": "B1", "area_percent_of_strongest": 9, "kinetic_energy_and_motion": "O 88%; stretches Te–O"}, {"frequency_cm-1": 783, "symmetry": "B2", "area_percent_of_strongest": 27, "kinetic_energy_and_motion": "O 81%, Se 19%; stretches Se–O antisymmetrically"}, {"frequency_cm-1": 789, "symmetry": "A1", "area_percent_of_strongest": 10, "kinetic_energy_and_motion": "O 84%, Se 16%; stretches Se–O antisymmetrically"}, {"frequency_cm-1": 815, "symmetry": "A1", "area_percent_of_strongest": 54, "kinetic_energy_and_motion": "O 92%; stretches Se–O"}, {"frequency_cm-1": 820, "symmetry": "B1", "area_percent_of_strongest": 8, "kinetic_energy_and_motion": "O 88%; stretches Te–O"}, {"frequency_cm-1": 828, "symmetry": "B2", "area_percent_of_strongest": 1, "kinetic_energy_and_motion": "O 98%; stretches Se–O symmetrically"}, {"frequency_cm-1": 838, "symmetry": "A2", "area_percent_of_strongest": 8, "kinetic_energy_and_motion": "O 80%, Se 19%; stretches Se–O antisymmetrically"}, {"frequency_cm-1": 881, "symmetry": "A1", "area_percent_of_strongest": 89, "kinetic_energy_and_motion": "O 82%, Se 17%; stretches Se–O antisymmetrically"}, {"frequency_cm-1": 906, "symmetry": "B2", "area_percent_of_strongest": 6, "kinetic_energy_and_motion": "O 79%, Se 20%; stretches Se–O antisymmetrically"}], "optical_modes_by_where_symmetry_allows_them": {"Raman": "13A2", "Raman and infrared": "16A1 + 12B1 + 16B2"}, "mean_electronic_permittivity": 4.01}, "ground_state": {"method": "r²SCAN+rVV10", "program": "dft", "energy_above_hull_meV_per_atom": 37, "magnetic_order": "none"}, "notes_on_the_results": {"notes": ["Its lines under 50 cm⁻¹ aren't counted among the strongest, in the shares or in the efficiencies. They lie close to the laser's own line, and their areas go nearly as the inverse square of an unsure frequency. As calculated, and in percent of the strongest line above 50 cm⁻¹, the area is under 1 at 50 cm⁻¹.", "The line at 95 cm⁻¹ is 99% as strong as the strongest, so a small error could make them change places.", "Polar modes are given at their transverse frequencies, with only the Raman area that is scattered within about 15 cm⁻¹ of those. Their longitudinal and oblique waves scatter at other frequencies, up to 933 cm⁻¹, and are left out of the lines, the total and the shares."]}, "run_times": {"this_property": ["r²SCAN+rVV10 finite-difference Γ-point phonons with their ground state (20 atoms, 45 k-points): 2.5 min on 16 vCPUs (AMD EPYC).", "r²SCAN DFPT permittivity and Born charges with their ground state (20 atoms, 45 k-points, further k-points of its own for the field's response): 19 s on 16 vCPUs (AMD EPYC).", "r²SCAN DFPT Raman tensors and χ⁽²⁾ with their ground state (20 atoms, 24 k-points, 45-point k-mesh for the density and further k-points of its own for the field's response): 80 s on 16 vCPUs (AMD EPYC).", "Together these used 66 vCPU-minutes."]}}